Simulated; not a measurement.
{"formula": "PbTiO3", "space_group": "C2/c", "property": "point defect", "of": {"defect": "Ti on Pb's site"}, "method": {"name": "HSE06 supercell at one k-point, with the atoms held where r²SCAN left them after a search in PBEsol, and corrected for its size", "program": "VASP 6.6.1, with our DFT code for the band gap and the permittivities, and pydefect 0.10.1 for the correction"}, "notes": ["Charges from +2 to −2 were calculated, in a supercell of 60 atoms whose images lie 9.5 Å apart. There, at one mean-value k-point, away from Γ, VASP relaxed 15 defect structures with PBEsol, and then, with r²SCAN, the best at each charge that the defect held. A relaxation stops, often at its first step in the second functional, once it is predicted to gain under 4 meV more in the first or 8 meV in the second, and that gain is counted. One that runs out of steps may have up to 50 meV left. The size correction (after Kumagai and Oba) uses a static permittivity of 22 to 56 by axis.", "Where Ti has a partly filled d or f shell, its levels are less sure, since its structures and spins come from semilocal functionals, and a hybrid too can misplace such a shell.", "Each charge's spin was chosen at a k-point that splits degenerate levels, and in PBEsol unless another came close there, so a higher one may be the true one. Only the nearest neighbours are listed, so longer bonds may be left out.", "In such a compound of Pb and Ti, HSE06's gap may be too wide as well as too narrow, and the levels' depths err with it.", "The remaining notes are on the crystal's structure and ground state.", "In a wide-gap oxide of Ti, V, Nb, Ta, Mo or W, the gap in r²SCAN is typically 0 to 15% below the measured edge of absorption, by our tests."], "caution": "Some of these results are doubtful; see the notes after them.", "values": {"host_band_gap_eV": 3.85, "stable_charges": [2, 1, -1], "further_charges_may_be_stable": true, "transition_levels": [{"charges": "+2/+1", "above_valence_band_eV": 2.91, "below_conduction_band_eV": 0.94}, {"charges": "+1/-1", "above_valence_band_eV": 3.33, "below_conduction_band_eV": 0.52}]}, "structure": {"cell": {"a": 10.282, "b": 11.968, "c": 5.163, "beta": 88.39}, "sites": [["Pb", "8f", 0.1973, 0.1523, 0.2499], ["Ti", "4e", 0, 0.4304, 0.25], ["Ti", "4e", 0, 0.6977, 0.25], ["O", "8f", 0.0962, 0.4388, 0.9158], ["O", "8f", 0.102, 0.323, 0.4198], ["O", "8f", 0.1381, 0.2159, 0.8516]], "relaxed_in": "r²SCAN", "starting_structure": "a calculated one from the Alexandria database"}, "ground_state": {"method": "r²SCAN", "program": "our DFT code", "energy_above_hull_meV_per_atom": 44, "magnetic_order": "none"}, "notes_on_the_results": {"notes": ["VASP then ran HSE06 on four of the defect's structures and on the perfect cell, with the atoms held. Those are the states that were stable in r²SCAN or might become so, with any other spin that lay lowest in PBEsol but that neither of the two could hold, and the hybrid hasn't tested any other charge. The valence-band top is the perfect cell's highest level, moved by r²SCAN's step from its k-point to the true top, and the gap of 3.9 eV is HSE06's by our DFT code. These values leave out spin–orbit coupling, which narrows the ground state's gap by 0.09 eV.", "As the Fermi level rises through the gap, the defect's charge goes from +2 to +1, then −1. (+2/+1) lies 2.91 eV above the valence-band top and 0.94 eV below the conduction-band bottom. (+1/−1) lies 3.33 eV above the valence-band top and 0.52 eV below the conduction-band bottom. It takes more than one electron at once, but there the charge 0 lies 0.05 eV higher, so near that a negative U isn't shown.", "Counting from the valence-band top, the study from r²SCAN's energies, in the same gap, has (+2/+1) at 2.99 eV; (+1/0) at 3.25 eV; (0/−1) at 3.45 eV.", "At a charge of +2, it has 5 O at 1.78 to 2.34 Å, where Pb had 5 O at 2.29 to 2.73 Å, and lies 0.9 Å off the site. At a charge of +1, with one unpaired electron and 76% of the atoms' spin on one Ti, it has 5 O at 1.87 to 2.25 Å, where Pb had 5 O at 2.29 to 2.73 Å, and lies 0.9 Å off the site. At a charge of −1, with one unpaired electron and 87% of the atoms' spin on three Ti, it has 5 O at 1.91 to 2.17 Å, where Pb had 5 O at 2.29 to 2.73 Å, and lies 0.8 Å off the site.", "At a charge of 0, HSE06 leaves a force of 1.2 eV/Å, net of any in the perfect cell, on an atom of a localised state that misses being stable by 0.05 eV, so that state might gain up to some tenths of an eV by relaxing.", "In r²SCAN another spin lay about as low at a charge of 0. The hybrid may not have been run with that spin, so such a charge may be more stable than it seems here.", "The remaining notes are on the crystal's structure and ground state.", "The crystal's relaxation moved far from the starting structure.", "The crystal lies 44 meV per atom above another structure of this formula, a measured one (COD 2107521) in space group P4mm."], "on_the_method": {"known_error": "This sort of defect wasn't checked systematically, but donors' levels deeper than 0.1 eV were 0.3 eV from measured ones on average, and anion vacancies' 0.5 eV."}}, "run_times": {"this_property": ["Our DFT code, r²SCAN single point (20 atoms, 30 k-points): 6 s on 4 vCPUs (AMD EPYC).", "Our DFT code, HSE06 single point with band energies (20 atoms, 16 k-points, bands at 3 k-points): 80 s on 16 vCPUs (Intel Xeon).", "Our DFT code, r²SCAN single point with band energies (20 atoms, 54 k-points, bands at 4 k-points): 16 s on 4 vCPUs (Intel Xeon).", "Our DFT code, r²SCAN DFPT Γ-point phonons, permittivity and Born charges with their ground state (20 atoms, 30 k-points, further k-points of its own for the field's response): 29 s on 16 vCPUs (AMD EPYC).", "pydefect, finite-size charge corrections, 17 runs: 1 to 3 s each on 4 vCPUs, summing to 36 s.", "Its runs, timed or not, include those on the perfect crystal, and the semilocal search for the defect's structures."]}}